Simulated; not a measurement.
{"formula": "YRuAl5", "space_group": "P4/mmm", "property": "plasma frequency and Fermi velocity", "method": {"name": "r²SCAN", "program": "The DFT code and BoltzTraP2 26.3.1", "known_error": "In our tests on 28 metals, its plasma frequencies missed the measured ones by 13% in the median and were mostly too high, most of all in the magnets Fe and FeSn, at 1.7 and 2.6 times the measured."}, "notes": ["BoltzTraP2 interpolated the bands from 165 irreducible k-points. The sums over the Fermi surface are at 300 K, without spin–orbit coupling. The plasma frequency is Drude's, unscreened. All electrons are taken to have one mean free path λ, which isn't calculated. Correlations that make electrons heavier are left out."], "structure": {"cell": {"a": 4.272, "c": 6.932}, "sites": [["Y", "1a", 0, 0, 0], ["Ru", "1b", 0, 0, 0.5], ["Al", "1c", 0.5, 0.5, 0], ["Al", "4i", 0, 0.5, 0.3084]], "relaxed_in": "r²SCAN", "starting_structure": "a calculated one from the Open Quantum Materials Database"}, "values": {"plasma_frequency_eV": 4.71, "rms_fermi_velocity_1e5_m_per_s": 6.94, "resistivity_times_mean_free_path_1e-16_ohm_m2": 15.6, "lowest_plasma_frequency_eV": 4.06, "highest_plasma_frequency_eV": 5.01, "resistivity_times_mean_free_path_along_best_axis_1e-16_ohm_m2": 13.6, "resistivity_times_mean_free_path_along_worst_axis_1e-16_ohm_m2": 21.9}, "ground_state": {"method": "r²SCAN", "program": "dft", "energy_above_hull_meV_per_atom": 52, "magnetic_order": "none"}, "notes_on_the_results": {"notes": ["The plasma frequency is 5.01 eV in the ab plane and 4.06 along c, with a root mean square of 4.71. On their own k-mesh, these sums have 0.32 states per eV and atom at the Fermi level.", "The resistivity times λ is 13.6 × 10⁻¹⁶ Ω m² in the ab plane and 21.9 along c, with a harmonic mean of 15.6."]}, "run_times": {"this_property": ["r²SCAN single point with band energies, 2 runs (7 atoms, 384 k-points): 10 s (bands at 72 k-points) and 11 s (bands at 165 k-points) on 4 vCPUs (AMD EPYC).", "r²SCAN single point with band energies (7 atoms, 384 k-points, bands at 320 k-points): 6 s on 16 vCPUs (AMD EPYC).", "BoltzTraP2, band interpolation and Boltzmann transport, 2 runs (7 atoms, 4 bands): 8 s (165 irreducible k-points) and 10 s (72 irreducible k-points) on 4 vCPUs.", "Together these used 4.2 vCPU-minutes."]}}